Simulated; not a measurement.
{"formula": "AuSbSe", "space_group": "C2/c", "property": "band gap under pressure", "method": {"name": "r²SCAN+rVV10, from cells of slightly less and more volume with the shape and atoms relaxed, at 0 K", "program": "dft", "known_error": "In our tests of r²SCAN on nine mostly stiff crystals without moments, the gap's dE/d ln V was on average 1.0 eV from the measured one and its dE/dP 7 meV per GPa, though a soft crystal's error per GPa can be many times that."}, "notes": ["The slopes leave out spin–orbit coupling, which can change them.", "The remaining notes are on the crystal's structure and ground state.", "Without spin–orbit coupling, a narrow gap in r²SCAN+rVV10 of a compound of Sb, Te, Hg or Tl can be too wide as well as too narrow."], "caution": "Some of these results are doubtful; see the notes after them.", "structure": {"cell": {"a": 11.485, "b": 4.456, "c": 11.889, "beta": 104.67}, "sites": [["Au", "8f", 0.1322, 0.2176, 0.1316], ["Sb", "8f", 0.0358, 0.2174, 0.9016], ["Se", "8f", 0.2008, 0.1337, 0.3546]], "relaxed_in": "r²SCAN+rVV10", "starting_structure": "a guess, made by putting other elements into another crystal's structure, and relaxing or resizing it with learned potentials"}, "values": {"gap_slope_with_pressure_meV_per_GPa": null, "gap_slope_with_log_volume_eV": null, "least_direct_gap_slope_with_log_volume_eV": 2.0, "hydrostatic_bulk_modulus_GPa": 38.4}, "ground_state": {"method": "r²SCAN+rVV10", "program": "dft", "energy_above_hull_meV_per_atom": 1, "band_gap_eV": 0.2, "band_gap_with_spin_orbit_eV": 0.19, "magnetic_order": "none"}, "notes_on_the_results": {"notes": ["With 1% less and more volume (steps of 0.01 in ln V), and the shape and atoms relaxed, the pressure changes by +0.40 and −0.36 GPa, which is a bulk modulus of 38.4 GPa. Each 1% of volume changes a by 0.09%, b by 0.69% and c by 0.21%, and the angles too.", "The r²SCAN+rVV10 gap changes by −35 meV when squeezed and by +26 meV when stretched. Those make no single slope. The squeezed side alone gives a dE/d ln V of 3.50 eV and the stretched side 2.65, and neither counts as a result.", "The least direct gap changes by −19 meV when squeezed and by +21 meV when stretched, so its dE/d ln V is 2.00 eV and its dE/dP is −52.2 meV per GPa.", "The remaining notes are on the crystal's structure and ground state.", "Learned potentials relaxed some other structures of this formula and put them higher, and DFT didn't calculate them, so one may still be lower."]}, "run_times": {"this_property": ["r²SCAN+rVV10 relaxation in a fixed cell, 9 runs (12 atoms, 150 k-points): from 13 s (1 step) to 33 s (6 steps) on 16 vCPUs (AMD EPYC), summing to 3.2 min.", "r²SCAN+rVV10 single point with band energies, 3 runs (12 atoms, 96 k-points, bands at 116 k-points): 16 to 19 s each on 16 vCPUs (AMD EPYC), summing to 52 s.", "Together these used 65 vCPU-minutes."]}}